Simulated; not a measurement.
{"property": "adsorption energy", "adsorbate": "O3", "adsorbate_name": "ozone", "adsorbate_formula": "O3", "surface": "bare Ru(0001)", "series": ["Adsorption of oxidants on bare Ru(0001), changing the oxidant", "Adsorption of O3 on the close-packed faces of bare metals, changing the metal", "Adsorption of O3 on the metals, nitrides and oxides that meet in selective deposition, changing the surface", "Adsorption of O3 on Ru(0001), changing how the surface is ended"], "definition": "The energy of the slab with one adsorbate, less those of the relaxed clean slab and the free adsorbate, so that a negative one means binding. It has no zero-point, thermal or spin–orbit term.", "method": "Plane-wave PAW DFT, with a dipole correction and Gaussian smearing of 0.2 eV, extrapolated to none. r²SCAN+rVV10 relaxed the slabs at a cutoff of 570 eV with a shifted 2×2 mesh, and their energies are single points with a shifted 3×3 mesh. rev-vdW-DF2 and vdW-DF2 each relaxed the lowest structure and its references again, with no search of its own (so a looser form may be lower in it) and with the slab scaled to its own lattice, at 510 eV (570 for vdW-DF2). The free adsorbate is in a box, at Γ with 0.01 eV of smearing. The DFT code's cutoffs are the middle of a smooth edge, and its single points have its search for lower electronic states. The slab's runs have no spin.", "slab": "The slab was cut from the bulk crystal, with 4 atomic layers. The lowest 2 are held at the bulk's places. Its cell has 64 Ru, and one adsorbate on one side, which is 0.99 per nm².", "search": "The learned potential PET-MAD with D3 and another learned potential proposed poses from 208 starts and 32 further moves. DFT took a few steps in 9 trials, and went on to relax 4. The search was for the whole molecule, and didn't look for its reactions, whose products may lie much lower. Starts were put in contact, so a barrier may lie between the gas and a structure here.", "known_errors": "Against 21 measured energies of atoms, CH₃, CO and NO on late transition metals, most at a higher coverage than ours, r²SCAN+rVV10 failed our check. It missed them by 0.55 eV on average (23% of their mean), always binding too strongly, and changes between like cases by 0.14 eV (38%). The other methods' errors in the energies were 20% in rev-vdW-DF2, 8% in vdW-DF2 and 8% in RPBE. For CO and NO alone r²SCAN+rVV10's error was 51%, and it put CO on another site on 4 of 5 metals where it is measured on top. Against the RPA on its own structures, on Cu, Ru, Mo and TiN, r²SCAN+rVV10 bound molecules more strongly by 0.42 eV on average (44%, in 38 cases), and atoms and radicals by 0.45 eV (12%, in 17). rev-vdW-DF2 did so by 21% and 13%. In 70 random cases, two searches that were at least as thorough as this one differed by over 0.05 eV in five (by up to 1.2 eV, or about 50%), and in a sixth only one of them found a minimum with the molecule whole. So a lower structure is missed in a few per cent or more. In 25 cases, 1.3 to 2 times the area moved the energy by 0.02 eV on average (1%), and 0.19 at most. On ten metallic faces two more held layers moved CO's and O's energies by 0.06 eV on average (2%), and by 0.13 at most.", "outcome": "No start stayed whole when DFT relaxed it, even one that began with no bond to the surface, so there is no value for the whole adsorbate. The rest is for the lowest product of those starts or of the same at other sites, which needn't be the lowest that there is.", "energy_of_that_product_eV": {"r²SCAN+rVV10": -10.87, "rev-vdW-DF2": -10.09, "vdW-DF2": -9.82}, "agreement": "The 3 functionals agree on the sign. They span 1.05 eV, or 10% of r²SCAN+rVV10's value.", "in_r²SCAN+rVV10": {"geometry": {"about": "A bond here is a distance within 0.4 Å of the sum of two covalent radii, or 0.3 Å with H.", "binding": "It is split into 3 × O (bonded to the surface's Ru). Within the adsorbate 2 O–O bonds opened.", "bonds_to_the_surface": {"adsorbate O (which had bonds to 1 O) to surface Ru": {"ang": [1.97, 1.97, 1.97, 1.98, 1.98, 2.03], "bond_index_ICOBI": [0.51, 0.5, 0.49, 0.49, 0.5, 0.43]}, "adsorbate O (which had bonds to 2 O) to surface Ru": {"ang": [1.97, 1.98, 2.02], "bond_index_ICOBI": [0.51, 0.5, 0.44]}}, "height_of_its_lowest_O_over_the_outermost_Ru_ang": 1.16, "largest_move_in_the_slab_but_for_H_ang": {"Ru": 0.14}, "shortest_distance_to_its_periodic_images_ang": 4.58}, "rVV10's_term_within_the_whole_eV": -0.31, "bader_charges_e": {"net_on_the_adsorbate's_atoms": -2.67, "at_its_closest_bonds_before_and_after": {"adsorbate O (which had bonds to 2 O)": [0.23, -0.89], "adsorbate O (which had bonds to 1 O)": [-0.12, -0.88], "surface Ru": [-0.06, 0.23]}}, "dipole_of_the_free_adsorbate_debye": 0.65, "work_function_clean_and_covered_eV": [5.15, 5.36], "d_band_centre_of_the_clean_site_from_the_fermi_level_eV": {"Ru": -1.59}, "other_relaxed_structures": [{"binding": "It is split into O (bonded to the surface's Ru) and O2 (bonded to the surface's Ru). Within the adsorbate 1 O–O bond opened.", "energy_from_the_same_zero_eV": -6.76}], "structure": {"about": "In Å, from the slab's nearest atom, with z along the outward normal.", "cell_ang": [[10.788, 0.0, 0.0], [-5.394, 9.343, 0.0], [0.0, 0.0, 23.0]], "adsorbate": ["O -6.84 5.48 1.13", "O -2.85 3.22 1.17", "O -1.41 0.71 1.17"], "nearest_atoms_of_the_slab": ["Ru 0.00 0.00 0.00", "Ru -2.77 4.80 0.00", "Ru -5.43 4.70 -0.02", "Ru -6.81 7.09 -0.01", "Ru -8.25 4.66 0.01", "Ru -4.20 2.37 -0.01", "Ru -2.82 -0.03 0.00", "Ru -1.38 2.41 0.05", "Ru -6.80 5.50 -2.14", "Ru -2.74 3.16 -2.14", "Ru -1.40 0.84 -2.14", "Ru -9.55 7.10 -0.07", "Ru -6.80 2.31 -0.07", "Ru -4.04 7.09 -0.07", "Ru -0.01 4.72 -0.07", "Ru 1.31 2.42 -0.07"]}}, "as_the_other_functionals_relaxed_it": {"rev-vdW-DF2": {"lattice_longer_by_percent": 0.5, "bond_from_its_O_to_Ru_ang": 1.98}, "vdW-DF2": {"lattice_longer_by_percent": 3.6, "bond_from_its_O_to_Ru_ang": 2.02}}, "orbital_levels_from_the_vacuum_eV": {"about": "An empty level within 1.2 eV of the vacuum is left out.", "r²SCAN+rVV10": {"free_adsorbate": {"highest_filled": -8.2, "lowest_empty": -6.0}}}, "runs_below": "They are those on the slab with its adsorbate, and any that ran out of memory. The references' had like inputs, and are left out with their warnings. The first steps were stopped after six on purpose, which the DFT code can call a failure.", "run_times": ["relaxations with a learned potential, and not DFT, 2 runs (67 atoms): 1 to 27 s each on one shared H100.", "anneals by molecular dynamics, and relaxations with a learned potential, and not DFT (67 atoms): 41 s on one shared H100.", "search for poses with the learned potential PET-MAD-S 1.6.0 and D3 (67 atoms): 321 s on 16 vCPUs (AMD EPYC).", "r²SCAN+rVV10 first steps from several poses in the DFT code, 4 runs (67 atoms): 91 to 457 s each on 8 vCPUs (AMD EPYC, AMD EPYC 9755).", "r²SCAN+rVV10 relaxation, 3 runs (67 atoms): 121 to 557 s each on 8 vCPUs (AMD EPYC, Intel Xeon).", "r²SCAN+rVV10 single point, 2 runs (67 atoms): 217 to 995 s each on 8 vCPUs (AMD EPYC, AMD EPYC 9755).", "rev-vdW-DF2 relaxation (67 atoms): 158 s on 8 vCPUs (AMD EPYC 9755).", "rev-vdW-DF2 single point (67 atoms): 122 s on 8 vCPUs (AMD EPYC 9755).", "vdW-DF2 relaxation (67 atoms): 139 s on 8 vCPUs (AMD EPYC 9755).", "vdW-DF2 single point (67 atoms): 156 s on 8 vCPUs (AMD EPYC 9755)."]}